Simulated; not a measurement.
{"formula": "Cu2ZnSnSeS3", "space_group": "P1", "property": "point defect", "of": {"defect": "N on Se's site"}, "method": {"name": "DD-RSH-CAM supercell at one k-point, with the atoms held where r²SCAN left them after a search in PBEsol, and corrected for its size", "program": "VASP 6.6.1, with our DFT code for the band gap and the permittivities, and pydefect 0.10.1 for the correction", "known_error": "Four deep acceptors' levels were 0.4 to 1.2 eV deeper than measured."}, "notes": ["Those differ slightly, which adds to the error of any difference between the runs, and can by itself fail a check.", "Charges from +1 to −1 were calculated, in a supercell of 48 atoms whose images lie 10.3 Å apart. There, at one mean-value k-point, away from Γ, VASP relaxed eight defect structures with PBEsol, and then, with r²SCAN, the best at each charge that the defect held. A relaxation stops, often at its first step in the second functional, once it is predicted to gain under 4 meV more in the first or 8 meV in the second, and that gain is counted. One that runs out of steps may have up to 50 meV left. The size correction (after Kumagai and Oba) uses a static permittivity of 11.3 to 12.0 by axis, from our DFT code's perturbation theory with r²SCAN. That functional gives this crystal a direct gap of only 0.37 eV, so the permittivity is a rough one, from a coarse k-mesh that avoids the points of high symmetry.", "Only the nearest neighbours are listed, so longer bonds may be left out.", "The remaining notes are on the crystal's structure and ground state.", "r²SCAN puts Cu's and Ag's filled d levels too high, so such a compound's gap is typically 0.6 to 1.1 eV too narrow, and can close."], "caution": "Some of these results are doubtful; see the notes after them.", "values": {"host_band_gap_eV": 1.54, "stable_charges": [0, -1], "transition_levels": [{"charges": "0/-1", "above_valence_band_eV": 1.12, "below_conduction_band_eV": 0.43}]}, "structure": {"cell": {"a": 5.484, "b": 5.479, "c": 6.722, "alpha": 114.16, "beta": 114.22, "gamma": 89.84}, "sites": [["Cu", "1a", 0, 0, 0], ["Cu", "1a", 0.2061, 0.736, 0.4715], ["Zn", "1a", 0.4732, 0.5179, 0.9916], ["Sn", "1a", 0.7311, 0.2601, 0.4845], ["Se", "1a", 0.5979, 0.1151, 0.7468], ["S", "1a", 0.1143, 0.6496, 0.7428], ["S", "1a", 0.3364, 0.3847, 0.2277], ["S", "1a", 0.8604, 0.8702, 0.2272]], "relaxed_in": "r²SCAN", "starting_structure": "a calculated one from the Materials Project"}, "ground_state": {"method": "r²SCAN", "program": "our DFT code", "energy_above_hull_meV_per_atom": 13, "magnetic_order": "none"}, "notes_on_the_results": {"notes": ["VASP then ran DD-RSH-CAM on three of the defect's structures and on the perfect cell, with the atoms held. Those are the states that were stable in r²SCAN or might become so, and the hybrid hasn't tested any other charge. The valence-band top is the perfect cell's highest level, moved by r²SCAN's step from its k-point to the true top, and the gap of 1.5 eV is DD-RSH-CAM's by our DFT code. These values leave out spin–orbit coupling, which hardly changes the ground state's gap. DD-RSH-CAM's share of exact exchange falls from 100% at short range to 10% at long range, which is the inverse of the crystal's electronic permittivity, and is half way between at 0.4 Å. In our tests DD-RSH-CAM gives Cu₂O its measured gap, but makes those of CuCl, CuBr and CuI 0.5 to 0.8 eV too wide.", "As the Fermi level rises through the gap, the defect's charge goes from 0 to −1. (0/−1) lies 1.12 eV above the valence-band top and 0.43 eV below the conduction-band bottom. No positive state was found to be stable in the gap.", "Counting from the valence-band top, the study from r²SCAN's energies, in HSE06's gap of 1.2 eV, has (0/−1) at 0.55 eV. That puts (0/−1) 0.61 eV below HSE06's conduction-band bottom. Not all of that study's levels are settled.", "At a charge of −1, it has 1 Zn at 1.96 Å, 2 Cu at 1.98 Å and 1 Sn at 2.05 Å, where Se had 2 Cu at 2.44 Å, 1 Zn at 2.45 Å and 1 Sn at 2.55 Å. At a charge of 0, with one unpaired electron and 88% of the atoms' spin on one Cu, it has 2 Cu at 1.97 Å, 1 Zn at 1.98 Å and 1 Sn at 2.07 Å, where Se had 2 Cu at 2.44 Å, 1 Zn at 2.45 Å and 1 Sn at 2.55 Å, and lies 0.3 Å off the site.", "At a charge of 0, DD-RSH-CAM leaves a force of 1.2 eV/Å, net of any in the perfect cell, on an atom, so that state might gain up to some tenths of an eV by relaxing."]}, "run_times": {"this_property": ["Our DFT code, r²SCAN DFPT permittivity and Born charges with their ground state (8 atoms, 294 k-points, further k-points of its own for the field's response): 3.7 min on 16 vCPUs (AMD EPYC).", "Our DFT code, RPA@r²SCAN dielectric matrix at one q-point with its ground state (8 atoms, 4 k-points, 687 empty bands, 150 eV screening cutoff): 18 s on 16 vCPUs (AMD EPYC).", "Our DFT code, DD-RSH-CAM single point (8 atoms, 100 k-points): 3.1 min on 16 vCPUs (AMD EPYC).", "Our DFT code, DD-RSH-CAM's screened stand-in single point with band energies (8 atoms, 100 k-points, bands at 2 k-points): 3.2 min on 16 vCPUs (AMD EPYC).", "Our DFT code, r²SCAN single point (8 atoms, 72 k-points): 13 s on 4 vCPUs (AMD EPYC).", "Our DFT code, HSE06 single point with band energies (8 atoms, 100 k-points, bands at 2 k-points): 2.4 min on 16 vCPUs (AMD EPYC).", "Our DFT code, r²SCAN single point with band energies (8 atoms, 160 k-points, bands at 4 k-points): 27 s on 4 vCPUs (AMD EPYC).", "Our DFT code, r²SCAN DFPT permittivity and Born charges with their ground state (8 atoms, 4×4×4 k-mesh): 95 s on 16 vCPUs (AMD EPYC).", "Our DFT code, r²SCAN DFPT Γ-point phonons with their ground state (8 atoms, 4×4×4 k-mesh): 40 s on 16 vCPUs (AMD EPYC).", "pydefect, finite-size charge corrections, 14 runs: 2 to 3 s each on 4 vCPUs, summing to 33 s.", "Its runs, timed or not, include those on the perfect crystal, and the semilocal search for the defect's structures."]}}